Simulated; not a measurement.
{"material": "amorphous Si₈₅P₁₅ oxide", "family": "silicate glasses and oxynitrides", "design": {"base": "Si", "second": "P", "second_percent": 15, "third": null, "third_percent": 0, "fourth": null, "fourth_percent": 0, "nitrogen": 0}, "nominal_atomic_percent": {"O": 67.48, "P": 4.88, "Si": 27.64}, "method": "One cell of this glass, which learned potentials quenched from the melt and DFT then relaxed. One cell's values scatter about the glass's. Springs kept the hot anions from pairing. So fast a quench leaves more disorder than a real glass has, and the composition may really crystallise or unmix. VASP then calculated the cells in r²SCAN+rVV10 at one k-point, without spin. A cell counts as relaxed if no force is over 0.15 eV/Å. A learned potential proposes how the ions follow a strain or a field, and directions in which it slides are pinned. That can leave one cell's modulus a fifth too high. The moduli are Voigt's averages, an upper bound. Neighbours are counted within 1.32 times the cation's usual distance to its three nearest anions, and their means are over the cations. The mean bond length averages each kind of bond's median. The formation energy is from the elements' crystals and molecules, whose runs had their own cutoff and k-meshes, with no correction. The electrons' responses are plain r²SCAN's. The spectrum is of independent electrons on a finer mesh, with the empty bands raised by HSE06's shift. Tauc's line is fitted where α is 30,000 to 200,000 per cm, and no gap is given where it ends well below the cells' lowest transitions. The index is at 633 nm, from ε∞ in a finite field, with that spectrum's dispersion.", "check_against_measurements": {"summary": "Against measurements on dense films and bulk glasses of oxides and oxynitrides, this method's mean error, and its root-mean-square error in a change, were: density 1% low and 5% (45 cases); Young's modulus 18% low and 21% (29 cases); index 1% high and 3% (34 cases); dielectric constant κ 3% low and 37% (76 cases); Tauc gap 13% low and 23% (31 cases, and 1 with no value). Over amorphous materials of all sorts, they were 1% high and 2% for 50 bond lengths, and 1% high and 13% for 53 coordination numbers. No formation energy or thermal conductivity was compared.", "properties": {"density": {"bar": "met", "least_change_taken_as_resolved": "12%"}, "Young's modulus": {"bar": "missed, with an error in a change of 21% (23% among films), against a bar of 11% and 64% for predicting no change", "least_change_taken_as_resolved": "26%"}, "refractive index": {"bar": "missed, with an error in a change of 4.1% among films, against a bar of 3.5% and 19% for predicting no change", "least_change_taken_as_resolved": "7%"}, "dielectric constant κ": {"bar": "missed, with an error in a change of 37% (45% among films), against a bar of 15% and 90% for predicting no change", "least_change_taken_as_resolved": "57%"}, "Tauc gap": {"bar": "missed, with an error in a change of 23%, against a bar of 9% and 39% for predicting no change", "least_change_taken_as_resolved": "26%"}, "mean bond length": {"bar": "missed, with an error in a change of 2.7% among films, against a bar of 2% and 22% for predicting no change", "least_change_taken_as_resolved": "4%"}, "mean coordination number": {"bar": "missed, with an error in a change of 13% (15% among films), against a bar of 10% and 69% for predicting no change", "least_change_taken_as_resolved": "17%"}}}, "atoms_in_the_cell": {"O": 69, "P": 6, "Si": 27}, "density_g_per_cm3": 2.305, "youngs_modulus_gpa": 60.722, "mean_coordination": 4.03, "mean_bond_length_angstrom": 1.61, "formation_energy_ev_per_atom": -2.814, "bulk_modulus_gpa": 32.342, "shear_modulus_gpa": 25.576, "failures": [], "structure_from_the_learned_potential": {"cubic_cell_side_angstrom": 11.385, "positions_angstrom": {"O": [[4.744, 11.283, 1.46], [5.24, 3.889, 10.297], [2.764, 6.119, 7.246], [6.691, 9.908, 7.038], [5.838, 8.333, 3.5], [9.925, 0.545, 5.156], [5.532, 8.392, 0.469], [1.908, 3.755, 8.278], [0.532, 2.656, 6.607], [5.11, 7.696, 6.934], [1.83, 1.252, 11.041], [4.817, 5.861, 8.706], [6.873, 4.368, 3.304], [2.993, 2.057, 6.187], [7.301, 7.687, 5.63], [11.08, 0.019, 0.408], [3.061, 1.06, 3.132], [4.99, 10.134, 5.198], [8.091, 9.528, 4.005], [10.013, 9.569, 2.302], [10.689, 5.931, 2.436], [5.842, 5.972, 1.394], [9.129, 4.954, 7.227], [3.577, 1.425, 8.744], [2.573, 3.48, 2.342], [1.36, 2.435, 4.31], [9.22, 5.079, 4.388], [8.302, 2.516, 7.391], [3.348, 8.241, 8.675], [1.772, 5.885, 9.699], [10.844, 3.258, 8.898], [3.644, 7.648, 4.634], [7.925, 8.316, 10.759], [8.129, 7.026, 3.142], [9.487, 6.561, 9.31], [1.188, 1.361, 8.642], [7.214, 4.267, 5.908], [5.623, 1.661, 11.154], [5.237, 3.482, 1.414], [3.505, 9.813, 3.214], [4.435, 5.233, 3.484], [1.898, 10.501, 9.129], [3.781, 6.549, 11.137], [1.856, 6.008, 3.454], [0.185, 5.599, 7.642], [0.739, 8.402, 8.293], [1.36, 6.124, 0.837], [7.45, 3.424, 0.124], [2.012, 10.858, 1.376], [1.795, 8.297, 10.725], [0.894, 1.598, 1.993], [10.348, 7.683, 4.233], [0.239, 9.992, 4.298], [7.026, 4.516, 8.391], [0.788, 8.139, 2.433], [3.776, 11.2, 10.479], [6.313, 10.56, 10.75], [7.379, 7.733, 8.291], [10.775, 10.108, 6.798], [8.498, 2.578, 4.335], [4.828, 3.37, 7.653], [7.196, 0.426, 5.223], [8.563, 0.406, 2.942], [3.705, 7.334, 2.118], [1.158, 0.399, 5.768], [7.546, 9.811, 1.467], [5.211, 0.82, 6.793], [9.598, 9.152, 8.928], [10.052, 7.51, 6.997]], "P": [[1.541, 1.875, 5.754], [7.957, 3.925, 7.277], [0.677, 2.745, 8.308], [2.061, 2.232, 2.85], [1.003, 0.527, 0.754], [6.027, 3.134, 0.072]], "Si": [[4.76, 7.072, 0.918], [10.664, 8.825, 7.745], [2.179, 6.734, 10.99], [5.59, 4.748, 2.426], [1.66, 5.389, 8.196], [8.593, 7.942, 9.353], [3.401, 6.498, 3.482], [11.125, 10.935, 5.494], [6.053, 11.035, 6.055], [7.338, 8.105, 4.07], [8.572, 10.219, 2.604], [4.497, 8.975, 4.174], [4.004, 6.995, 7.877], [8.512, 0.987, 4.462], [2.509, 0.548, 9.629], [4.199, 1.91, 7.384], [5.109, 0.13, 11.262], [5.447, 4.391, 8.765], [11.041, 8.856, 3.316], [0.823, 6.513, 2.289], [3.374, 11.061, 2.254], [9.593, 6.401, 3.548], [1.967, 8.911, 9.227], [6.625, 8.276, 6.989], [7.948, 4.072, 4.452], [6.858, 9.247, 0.14], [10.065, 6.107, 7.843]]}}, "structure_relaxed_by_dft": {"cubic_cell_side_angstrom": 11.385, "positions_angstrom": {"O": [[4.755, 11.299, 1.455], [5.241, 3.891, 10.288], [2.755, 6.115, 7.225], [6.693, 9.907, 7.042], [5.848, 8.328, 3.509], [9.943, 0.551, 5.169], [5.525, 8.411, 0.495], [1.89, 3.754, 8.277], [0.529, 2.654, 6.602], [5.109, 7.699, 6.926], [1.81, 1.248, 11.038], [4.798, 5.862, 8.696], [6.873, 4.344, 3.294], [2.987, 2.062, 6.174], [7.313, 7.683, 5.638], [11.093, 11.365, 0.422], [3.06, 1.058, 3.137], [4.999, 10.138, 5.196], [8.109, 9.526, 4.015], [10.015, 9.55, 2.3], [10.695, 5.933, 2.425], [5.849, 5.978, 1.402], [9.115, 4.958, 7.223], [3.561, 1.424, 8.725], [2.573, 3.473, 2.35], [1.351, 2.416, 4.305], [9.219, 5.083, 4.384], [8.282, 2.526, 7.378], [3.328, 8.244, 8.652], [1.785, 5.89, 9.689], [10.823, 3.251, 8.88], [3.648, 7.647, 4.643], [7.913, 8.313, 10.777], [8.135, 7.028, 3.138], [9.477, 6.56, 9.315], [1.176, 1.369, 8.641], [7.21, 4.28, 5.898], [5.632, 1.675, 11.144], [5.221, 3.489, 1.398], [3.522, 9.808, 3.208], [4.442, 5.229, 3.489], [1.889, 10.502, 9.134], [3.799, 6.553, 11.131], [1.857, 6.0, 3.465], [0.173, 5.601, 7.646], [0.715, 8.39, 8.326], [1.38, 6.112, 0.836], [7.437, 3.45, 0.14], [2.03, 10.863, 1.371], [1.812, 8.296, 10.737], [0.902, 1.586, 1.989], [10.357, 7.677, 4.234], [0.246, 9.993, 4.294], [7.014, 4.522, 8.373], [0.807, 8.131, 2.438], [3.776, 11.219, 10.473], [6.315, 10.565, 10.749], [7.363, 7.729, 8.306], [10.793, 10.096, 6.8], [8.512, 2.579, 4.344], [4.815, 3.377, 7.64], [7.208, 0.427, 5.225], [8.587, 0.405, 2.953], [3.704, 7.326, 2.126], [1.167, 0.397, 5.776], [7.539, 9.822, 1.484], [5.211, 0.83, 6.778], [9.574, 9.152, 8.926], [10.039, 7.511, 6.993]], "P": [[1.537, 1.874, 5.75], [7.946, 3.934, 7.265], [0.661, 2.746, 8.302], [2.058, 2.224, 2.849], [1.004, 0.513, 0.758], [6.021, 3.144, 0.066]], "Si": [[4.764, 7.078, 0.924], [10.653, 8.823, 7.756], [2.194, 6.729, 10.989], [5.591, 4.743, 2.421], [1.653, 5.392, 8.187], [8.578, 7.94, 9.367], [3.403, 6.493, 3.494], [11.136, 10.927, 5.5], [6.062, 11.039, 6.057], [7.351, 8.103, 4.077], [8.584, 10.218, 2.609], [4.506, 8.973, 4.178], [3.994, 6.999, 7.858], [8.53, 0.988, 4.474], [2.494, 0.555, 9.625], [4.194, 1.914, 7.372], [5.114, 0.145, 11.253], [5.436, 4.396, 8.755], [11.053, 8.85, 3.313], [0.836, 6.503, 2.287], [3.388, 11.061, 2.254], [9.6, 6.399, 3.538], [1.957, 8.911, 9.236], [6.627, 8.273, 6.992], [7.952, 4.07, 4.444], [6.854, 9.258, 0.155], [10.051, 6.107, 7.844]]}}, "run_times": ["melt and quench on the learned potential PET-MAD-S 1.6 (with VASP's single points, to correct its pressure), 2 runs (98 atoms): 5,123 to 5,296 s each on 4 vCPUs (AMD EPYC).", "r²SCAN+rVV10 relaxation in VASP, 6 runs (98 to 102 atoms): 231 to 1,006 s each on 16 vCPUs (AMD EPYC, Intel Xeon).", "r²SCAN response to a field in VASP, 4 runs (98 to 102 atoms): 665 to 1,546 s each on 16 vCPUs (AMD EPYC, Intel Xeon).", "r²SCAN response to a field in VASP (again, by damped steps, as the Born charges had missed their sum rule), 2 runs (98 to 102 atoms): 1,224 to 2,846 s each on 16 vCPUs (AMD EPYC, Intel Xeon).", "r²SCAN+rVV10 force constants in VASP, 4 runs (98 to 102 atoms): 403 to 858 s each on 16 vCPUs (AMD EPYC, Intel Xeon).", "r²SCAN+rVV10 elastic constants in VASP, 6 runs (98 to 102 atoms): 728 to 1,436 s each on 16 vCPUs (AMD EPYC, Intel Xeon).", "HSE06 levels in VASP, 4 runs (98 to 102 atoms): 125 to 171 s each on 16 vCPUs (AMD EPYC, Intel Xeon).", "r²SCAN optical spectrum in VASP, 4 runs (98 to 102 atoms): 381 to 840 s each on 16 vCPUs (AMD EPYC).", "melt and quench on the learned potential PET-MAD-S 1.6, 4 runs (98 to 102 atoms): 2,750 to 7,714 s each on 4 vCPUs (AMD EPYC, Intel Xeon)."]}